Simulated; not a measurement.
{"formula": "MgCdTe2", "space_group": "P3m1", "property": "band gap under pressure", "method": {"name": "r²SCAN+rVV10, from cells of slightly less and more volume with the shape and atoms relaxed, at 0 K", "program": "dft", "known_error": "In our tests of r²SCAN on nine mostly stiff crystals without moments, the gap's dE/d ln V was on average 1.0 eV from the measured one and its dE/dP 7 meV per GPa, though a soft crystal's error per GPa can be many times that."}, "notes": ["The slopes leave out spin–orbit coupling, which can change them.", "The remaining notes are on the crystal's structure and ground state.", "The gap in r²SCAN+rVV10 is typically 20 to 30% too narrow, by our tests.", "With spin–orbit coupling a gap in r²SCAN+rVV10 is usually too narrow, so it needn't be nearer the real one than the gap without."], "structure": {"cell": {"a": 4.584, "c": 7.483}, "sites": [["Mg", "1a", 0, 0, 0], ["Cd", "1b", "1/3", "2/3", 0.4951], ["Te", "1a", 0, 0, 0.6266], ["Te", "1b", "1/3", "2/3", 0.1175]], "relaxed_in": "r²SCAN+rVV10", "starting_structure": "a calculated one from the Alexandria database"}, "values": {"gap_slope_with_pressure_meV_per_GPa": 83.7, "gap_slope_with_log_volume_eV": -3.37, "least_direct_gap_slope_with_log_volume_eV": -3.37, "hydrostatic_bulk_modulus_GPa": 40.3}, "ground_state": {"method": "r²SCAN+rVV10", "program": "dft", "energy_above_hull_meV_per_atom": 4, "band_gap_eV": 1.85, "band_gap_with_spin_orbit_eV": 1.6, "magnetic_order": "none"}, "notes_on_the_results": {"notes": ["With 2% less and more volume (steps of 0.02 in ln V), and the shape and atoms relaxed, the pressure changes by +0.84 and −0.77 GPa, which is a bulk modulus of 40.3 GPa. Each 1% of volume changes a by 0.34% and c by 0.32%.", "The r²SCAN+rVV10 gap changes by +68 meV when squeezed and by −67 meV when stretched, so dE/d ln V is −3.37 eV and dE/dP is 83.7 meV per GPa.", "The gap stays direct, so the least direct gap has nearly the same slope."]}, "run_times": {"this_property": ["r²SCAN+rVV10 relaxation in a fixed cell, 5 runs (4 atoms, 320 k-points): from 8 s (1 step) to 22 s (4 steps) on 4 vCPUs (AMD EPYC), summing to 76 s.", "r²SCAN+rVV10 single point with band energies, 3 runs (4 atoms, 75 k-points, bands at 46 k-points): 9 to 11 s each on 4 vCPUs (AMD EPYC), summing to 30 s.", "Together these used 7.1 vCPU-minutes."]}}